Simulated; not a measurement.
{"property": "capture of carriers at a defect's level", "host": "α-Al₂O₃", "formula": "Al2O3", "space_group": "R-3c", "defect": "C on a site of Al next to Ca on a site of Al", "symbol": "C_Al–Ca_Al", "level": "(-2/-3)", "series": ["Capture at the levels of C_Al–Ca_Al in α-Al₂O₃", "Capture at the (-2/-3) level of C_Al in α-Al₂O₃, alone and with a neighbouring defect", "Capture at the (-2/-3) level of Ca_Al in α-Al₂O₃, alone and with a neighbouring defect"], "method": "Every value is calculated by DFT, and not measured, in our plane-wave PAW DFT code. Each is under its method's name: the screened hybrid HSE06; DD-r²SCAN, which is r²SCAN with a share of 1/ε∞ = 0.322 of unscreened exact exchange; the middle-range hybrid HISS; or plain r²SCAN, whose gap is too narrow. The cell has 190 sites, on r²SCAN's lattice, with one mean-value k-point and smooth cutoffs centred on 510 eV (HSE06 and HISS) and 540 eV (DD-r²SCAN and r²SCAN). Each charge's start came from a search of many sites, shapes and spins in r²SCAN and HSE06, on an earlier build. HSE06 relaxed those starts. To find two states that a downhill path joins, one charge's structure is then given the other charge and relaxed. Each method relaxed both states at those spins, and followed each along the line through the minima, with closed shells kept unpolarised. Lower electronic states were searched for at both minima's structures, and not at the other points. The points take a looser SCF tolerance than the default, which moved a test's energy by under 0.2 meV. Where the carrier leaves its orbital on the defect, the difference of the two curves is extended as a straight line. Levels have Kumagai and Oba's correction (Phys. Rev. B 89, 195205), and count from that method's own band edges. The ions beyond the cell are added, as a second vibration that a point charge displaces, to the relaxation energies, Huang–Rhys factors, light, barriers and cross-sections. Cross-sections follow Alkauskas, Yan and Van de Walle (Phys. Rev. B 90, 075202), on each method's anharmonic curves. All take HSE06's electron–phonon coupling with the bands within 26 meV of the edge, uncorrected for the cell's charge, and a point charge's Sommerfeld factor at HSE06's harmonic mean mass. That analysis is by our own code. There is no spin–orbit coupling, dispersion term, vibrational entropy or narrowing of the gap by vibrations.", "lab_check": {"result": "This kind missed most of the marks that were set before it was compared with measurements. Only its levels passed. The figures are HSE06's, mostly for Si, Ge and GaN, and no gate oxide or silicon nitride was checked.", "levels": "Passed in HSE06 and DD-r²SCAN, and missed in the other two. 55 of 57 were found, and missed by 0.13 eV on average (10% of the gap), and by up to 0.67. DD-r²SCAN's missed by 0.13, HISS's by 0.18 and r²SCAN's by 0.28. Differences within a host missed by 0.14 eV, which is 90% of their mean size, though those over 0.2 eV had the right sign in 93% of pairs. The only three in oxides (Ga₂O₃ and ZnO) were all about 0.4 eV too shallow (34 to 71% of their depth). HSE06's gaps of GaN and AlN are 8% too narrow, and the other hybrids' 5 to 16% too wide. Oxides' gaps may be further off.", "relaxation_energies": "Missed. 20 were too large by 0.17 eV on average (53% of the measured mean), as an offset and not a factor, and the other hybrids' were larger still. In GaN about 0.07 eV of that comes from how the measured ones are defined. Changes within a host were good to 28%, and those over 0.1 eV had the right sign in 96% of pairs. Ten phonon energies were 37% too low, largely as they leave out the ions beyond the cell.", "light": "Missed. All 16 energies were too low, by 0.45 eV on average (17%; DD-r²SCAN's missed by 12% and HISS's by 11%) and by up to 1.3 in ZnO, though changes over 0.2 eV within a host all had the right sign. Ten widths in GaN were within 11% on average, but their order was unreliable.", "cross_sections": "Missed badly. 30 of 44 got a value. The 16 that release under three times their relaxation energy were off by a median factor of 10, and by up to 10⁵. The other 14 were off by a median factor of about 6,000, and by up to 10¹⁰ or more, nearly all too low, as were all 7 at attractive centres.", "barriers": "Missed. The cross-sections' own had a value for only 11, which missed by 0.02 eV on average, or as much as their size. Of the 16 classical barriers on the curves, 8 were under 0.1 eV, and the rest were 0.12 to 2.3 eV. So a high barrier or a small cross-section here doesn't show that the real capture is slow."}, "known_error": "A random sample, of 69 levels of 25 defects, was repeated in HSE06 in a cell about twice as large, at one k-point. In gaps over 2 eV the levels moved by 0.3% of the gap on average, the relaxation energies by 1.5% of their mean and the barriers by 5% of theirs. In narrower gaps those were 1.3%, 7% and 27%, the last mostly in a few cases. Cross-sections typically moved under twofold, but at worst by over 10⁵ (in Ge). By the later, fuller set of those repeats, about one in nine distances between the minima, and one in seven Huang–Rhys factors, moved by 10% or more. Searching 26 crossings in all coordinates changed their barriers by about 20% of their mean, and lowered 5 by over 0.1 eV. In a small cell, VASP's HSE06 repeated 172 sums of the two relaxation energies to 0.3% of their mean in the wider gaps, and to 0.5% in the narrower. In one more it ended in another electronic state, and was 55% higher. A barrier that rests on an extended curve is rough. Searching 61 defects again, with three times the random moves, found a lower state at 7 of their 183 stable charges (4%).", "definitions": "Q is the mass-weighted distance along the straight line from the higher charge's minimum (x = 0) to the lower's (x = 1). A charge's relaxation energy is its energy at the other's structure above its own minimum. Its phonon energy is from the cell's curvature along Q about that minimum, and its Huang–Rhys factor counts the phonons in its relaxation. A barrier on the curves is the least classical energy at which the two states meet, with the carrier at its band's edge. Tunnelling or a crossing off the line can make a real activation energy far lower, and a repulsive centre's field adds to it. Marcus's is (released − λ)²/4λ, for the mean relaxation energy λ, where the two are within twofold. A capture is inverted if it releases more than the final charge's relaxation energy. Light's energies are vertical ones, between the level and that band's edge. They're given where they lie in the gap and both charges keep the carrier on the defect, and don't show that it glows. A width is at half height, for a Gaussian. It takes one vibration along the line for all those in the cell, and so is narrower than they would give wherever soft and stiff ones both take part. A cross-section is for direct capture by many phonons alone, into one final structure, and is the coefficient over √(3kT/m), with the density-of-states mass. It leaves out capture through excited or hydrogen-like states, other vibrations, Auger capture and light, so a real one can be far larger. The carrier is taken to be in its band, though many oxides trap holes by themselves. A host's atom between the sites, with an empty site beside it, has sometimes just swung aside by about 1 Å, with its bonds whole. A small v is a vacancy.", "notes_with_values_in_HSE06_unless_they_name_another_method": ["Some of these results are doubtful; see the notes after them."], "band_gap_eV": {"HSE06": 8.11, "DD-r²SCAN": 10.15, "HISS": 9.45, "r²SCAN": 7.15}, "level_above_valence_band_eV": {"HSE06": 6.29, "DD-r²SCAN": 7.15, "HISS": 6.82, "r²SCAN": 5.42}, "distance_between_the_minima_u½Å": {"HSE06": 2.47, "DD-r²SCAN": 2.77, "HISS": 2.71, "r²SCAN": 2.44}, "longest_move_of_an_atom_Å": {"HSE06": 0.33, "DD-r²SCAN": 0.4, "HISS": 0.39, "r²SCAN": 0.32}, "part_of_each_relaxation_energy_from_ions_beyond_the_cell_eV": 0.39, "states": [{"charge": -2, "net_spin_μB": 0, "structure_in_HSE06": "One Ca lies 0.33 Å from a 6-fold site of Al, with 6 O at 2.06 to 2.35 Å and 1 C at 2.80 Å. One C lies between the sites, with 2 O at 1.30 to 1.37 Å, 1 Al at 2.24 Å and 1 Ca at 2.80 Å. A 6-fold site of Al is empty, 2.99 Å from the Ca and 1.48 Å from the C. Those two atoms are 2.80 Å apart.", "relaxation_energy_eV": {"HSE06": 2.0, "DD-r²SCAN": 2.21, "HISS": 2.19, "r²SCAN": 1.93}, "phonon_energy_meV": {"HSE06": 48, "DD-r²SCAN": 47, "HISS": 47, "r²SCAN": 48}, "Huang_Rhys_factor": {"HSE06": 37.0, "DD-r²SCAN": 43.0, "HISS": 42.0, "r²SCAN": 36.0}}, {"charge": -3, "net_spin_μB": 1, "structure_in_HSE06": "One Ca lies 0.39 Å from a 6-fold site of Al, with 6 O at 2.06 to 2.40 Å and 1 C at 2.75 Å. One C lies between the sites, with 2 O at 1.40 to 1.46 Å, 1 Al at 2.04 Å and 1 Ca at 2.75 Å. A 6-fold site of Al is empty, 2.93 Å from the Ca and 1.33 Å from the C. Those two atoms are 2.75 Å apart.", "relaxation_energy_eV": {"HSE06": 1.91, "DD-r²SCAN": 2.08, "HISS": 2.07, "r²SCAN": 1.86}, "phonon_energy_meV": {"HSE06": 48, "DD-r²SCAN": 45, "HISS": 46, "r²SCAN": 47}, "Huang_Rhys_factor": {"HSE06": 35.0, "DD-r²SCAN": 41.0, "HISS": 40.0, "r²SCAN": 35.0}}], "electron_capture": {"reaction": "C_Al–Ca_Al(-2) + e⁻ → C_Al–Ca_Al(-3)", "centre": "repulsive", "energy_released_eV": {"HSE06": 1.82, "DD-r²SCAN": 3.0, "HISS": 2.63, "r²SCAN": 1.73}, "barrier_on_the_curves_eV": {"HSE06": 0.0, "HISS": 0.05, "r²SCAN": 0.0}, "Marcus's_barrier_eV": {"HSE06": 0.0, "DD-r²SCAN": 0.08, "HISS": 0.03, "r²SCAN": 0.0}, "emitted_light_eV": {"DD-r²SCAN": 0.92, "HISS": 0.56}, "absorbed_light_that_frees_the_carrier_eV": {"HSE06": 3.82, "DD-r²SCAN": 5.22, "HISS": 4.82, "r²SCAN": 3.66}, "direct_multiphonon_cross_section_at_300_K_cm²": {"HSE06": 1.3e-18, "DD-r²SCAN": 1e-19, "HISS": 5.9e-19, "r²SCAN": 1.2e-18}, "its_range_among_the_hybrids_in_decades": 1.1, "in_HSE06": {"coupling_eV_per_u½Å": 0.033, "coupling_taken_at": "C_Al–Ca_Al(-3)", "Sommerfeld_factor_at_300_K": 0.00023, "coefficient_at_300_K_cm³_per_s": 2.5e-11, "cross_section_cm²": {"150 K": 1.2e-19, "450 K": 3.8e-18}, "its_activation_energy_near_300_K_eV": 0.08}}, "hole_capture": {"reaction": "C_Al–Ca_Al(-3) + h⁺ → C_Al–Ca_Al(-2)", "centre": "attractive", "energy_released_eV": {"HSE06": 6.29, "DD-r²SCAN": 7.15, "HISS": 6.82, "r²SCAN": 5.42}, "barrier_on_the_curves_eV": {"HSE06": "over 2.5", "DD-r²SCAN": "over 2.5", "HISS": "over 2.5"}, "Marcus's_barrier_eV": {"HSE06": 2.41, "DD-r²SCAN": "over 2.5", "HISS": "over 2.5", "r²SCAN": 1.64}, "emitted_light_eV": {"HSE06": 4.29, "DD-r²SCAN": 4.93, "HISS": 4.63, "r²SCAN": 3.5}, "its_width_at_0_K_eV": {"HSE06": 0.8, "DD-r²SCAN": 0.81, "HISS": 0.81, "r²SCAN": 0.77}, "absorbed_light_that_frees_the_carrier_eV": {"DD-r²SCAN": 9.23, "HISS": 8.89}, "doubts_on_the_cross_section": "In HSE06 the capture releases over three times its relaxation energy, where one vibration gives far too little, and other routes usually take over. The coupling along the line is very weak, as it is where symmetry forbids it, so other vibrations, or a band just past the edge, may carry the capture. An attractive centre often captures much faster through its hydrogen-like states.", "direct_multiphonon_cross_section_at_300_K_cm²": {"HSE06": "under 1e-24", "DD-r²SCAN": "under 1e-24", "HISS": "under 1e-24", "r²SCAN": "under 1e-24"}, "in_HSE06": {"coupling_eV_per_u½Å": 0.0006, "coupling_taken_at": "C_Al–Ca_Al(-2)", "Sommerfeld_factor_at_300_K": 46.0}}, "agreement_between_methods": {"the_level_lies": {"in the gap's upper half": "HSE06, DD-r²SCAN, HISS and r²SCAN"}, "the_lower_barrier_on_the_curves_is": {"the electron's": "HSE06, DD-r²SCAN, HISS and r²SCAN"}, "the_electron's_capture_is": {"not inverted": "HSE06 and r²SCAN", "inverted": "DD-r²SCAN and HISS"}, "the_hole's_capture_is": {"inverted": "HSE06, DD-r²SCAN, HISS and r²SCAN"}, "range_of_λ_among_the_hybrids_as_percent_of_its_mean": 9}, "atoms_in_HSE06": {"orbital_that_takes_the_carrier": "By Löwdin's projections at x = 0.5 and one k-point, which can make like atoms differ, it has 66% on C1 (mostly p), 8% on O1 (mostly p), 7% on O3 (mostly p) and 5% on O2 (mostly p), and 0% on the half of the atoms that is furthest from the defect.", "bonds_and_near_distances_that_change_most_Å_from_-2_to_-3": ["Al1–O14 2.157 → 2.492", "O12–Al1 2.135 → 2.410", "Al1–O13 2.117 → 2.389", "O1–Al2 2.117 → 1.922", "Al1–C1 2.236 → 2.042", "O2–Al3 2.195 → 2.073"], "columns": "atom | place at x = 0, in Å from the defect's middle | move to x = 1, in Å | moments at x = 0 and 1, in μB | Bader charges likewise", "nearest_atoms": ["Ca1 | -0.13 1.81 -0.43 | -0.01 -0.04 0.04 | 0.00 0.01 | 1.55 1.55", "C1 | 0.27 -0.96 -0.49 | -0.04 0.00 0.14 | 0.00 0.61 | 1.10 0.40", "O1 | 0.90 0.02 0.09 | 0.17 0.07 -0.04 | 0.00 0.09 | -1.47 -1.49", "O2 | 0.65 -2.19 -0.03 | 0.08 -0.09 0.05 | 0.00 0.08 | -1.49 -1.49", "O3 | -1.94 -0.71 0.04 | -0.18 0.01 0.02 | 0.00 0.06 | -1.64 -1.69", "O4 | -2.12 1.78 0.13 | -0.02 0.00 0.00 | 0.00 0.00 | -1.68 -1.68", "O5 | -0.90 0.50 2.31 | 0.01 0.01 -0.02 | 0.00 0.00 | -1.71 -1.71", "O6 | 0.72 3.63 0.12 | 0.00 -0.01 0.00 | 0.00 0.00 | -1.68 -1.68", "O7 | -0.90 -2.18 2.36 | -0.01 0.01 0.00 | 0.00 0.00 | -1.71 -1.71", "O8 | 1.45 -0.87 2.41 | 0.01 0.00 -0.01 | 0.00 0.00 | -1.71 -1.71", "O9 | 1.71 -0.96 -2.17 | 0.03 -0.01 -0.02 | 0.00 0.03 | -1.70 -1.73", "Al1 | -0.14 -0.84 -2.69 | 0.04 0.00 0.33 | 0.00 0.03 | 2.58 2.56", "O10 | -1.02 0.65 -2.20 | -0.02 -0.01 0.03 | 0.00 0.00 | -1.69 -1.70", "O11 | 1.42 1.83 -2.15 | 0.00 0.00 0.01 | 0.00 0.00 | -1.69 -1.70", "Al2 | 2.38 0.53 -1.33 | -0.01 -0.01 0.04 | 0.00 0.01 | 2.58 2.58", "Al3 | -0.19 -3.53 1.49 | 0.03 0.05 -0.04 | 0.00 0.01 | 2.59 2.59", "O12 | 0.59 -2.13 -4.22 | 0.01 -0.02 -0.04 | 0.00 0.00 | -1.72 -1.72", "O13 | 0.60 0.41 -4.22 | 0.01 0.03 -0.02 | 0.00 0.00 | -1.72 -1.72", "O14 | -1.61 -0.88 -4.27 | -0.04 0.00 -0.04 | 0.00 0.00 | -1.72 -1.72"]}, "curves_in_HSE06": {"columns": "x | Q in u½Å | the cell's energy in eV above its own minimum, of C_Al–Ca_Al(-2) | of C_Al–Ca_Al(-3). Brackets mark a point that the curve leaves out, as one charge's electrons are changing their state there or before it, and a dash one that wasn't obtained.", "points": ["-1.17 | -2.88 | 2.624 | –", "-0.87 | -2.16 | 1.417 | –", "-0.58 | -1.44 | 0.612 | (3.488)", "-0.29 | -0.72 | 0.147 | 2.457", "0.00 | 0.00 | 0.000 | 1.512", "0.25 | 0.62 | 0.104 | 0.869", "0.50 | 1.23 | 0.412 | 0.395", "0.75 | 1.85 | 0.916 | 0.101", "1.00 | 2.47 | 1.610 | 0.000", "1.30 | 3.20 | 2.673 | 0.148", "1.59 | 3.93 | 3.993 | 0.609", "1.89 | 4.66 | 5.561 | 1.410", "2.20 | 5.42 | 7.410 | 2.613"]}, "host_crystal": {"primitive_cell_Å": ["-4.7596 0.0000 0.0000", "2.3798 -4.1219 0.0000", "-2.3798 1.3740 4.3321"], "supercell_matrix": [[-2, -3, -1], [0, 2, -1], [3, 0, -1]], "nearest_image_Å": 12.7, "means_over_directions_in_r²SCAN": {"optical_permittivity": 3.1, "static_permittivity": 10.1, "mean_longitudinal_optical_phonon_meV": 108}, "masses_of_one_band_and_valley_in_HSE06": {"electron": {"density_of_states": 0.38, "harmonic_mean": 0.38}, "hole": {"density_of_states": 2.1, "harmonic_mean": 0.9}}}, "notes_on_the_results": {"notes_with_values_in_HSE06_unless_they_name_another_method": ["In C_Al–Ca_Al(-2), C has left its site.", "In C_Al–Ca_Al(-3), C has left its site."]}, "run_times": ["HSE06 relaxation and search for lower electronic states in our DFT code, 3 runs (190 atoms): 21 to 25 s each on one H100.", "HSE06 in our DFT code: both charges' relaxations, the points of both curves, and the searches for lower electronic states (190 atoms): 137 s on one H100.", "HSE06 relaxation of the perfect supercell, and band edges in the primitive cell, in our DFT code (190 atoms): 22 s on one H200.", "HSE06 electron–phonon couplings with the band edges in our DFT code (190 atoms): 102 s on one H100.", "DD-r²SCAN in our DFT code: both charges' relaxations, the points of both curves, and the searches for lower electronic states (190 atoms): 206 s on one H100.", "DD-r²SCAN relaxation of the perfect supercell, and band edges in the primitive cell, in our DFT code (190 atoms): 14 s on one H200.", "HISS in our DFT code: both charges' relaxations, the points of both curves, and the searches for lower electronic states (190 atoms): 309 s on one H100.", "HISS relaxation of the perfect supercell, and band edges in the primitive cell, in our DFT code (190 atoms): 28 s on one H200.", "r²SCAN in our DFT code: both charges' relaxations, the points of both curves, and the searches for lower electronic states (190 atoms): 652 s on 32 vCPUs (Intel Xeon 6975P-C).", "r²SCAN relaxation of the perfect supercell, and band edges in the primitive cell, in our DFT code (190 atoms): 12 s on 32 vCPUs (AMD EPYC)."]}